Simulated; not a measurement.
{"formula": "Nb3Be2", "space_group": "P4/mbm", "property": "Bader charges", "method": {"name": "r²SCAN, with Bader's analysis of the density", "program": "our DFT code", "known_error": "In our tests on over 100 crystals, our DFT code's and VASP's mean charges of an element differed by 0.01 e in the median, and by about 0.3 e at most, in perchlorates, where our DFT code's match a calculation with all the electrons."}, "notes": ["Sites are numbered by element in the order of the structure's list, and are given only where an element's atoms differ by 0.05 e or more.", "A Bader charge is not an oxidation state: in a salt it's usually smaller, and in an alloy it also counts how the atoms share the space.", "Our own script averages the atoms' charges, and gives any maximum of the density on a bond between two like atoms of a non-metal or metalloid to those atoms.", "Electrons between the atoms, as in an electride, count as an atom's unless the density has a maximum there."], "structure": {"cell": {"a": 6.509, "c": 3.362}, "sites": [["Nb", "2a", 0, 0, 0], ["Nb", "4h", 0.1796, 0.6796, 0.5], ["Be", "4g", 0.3864, 0.8864, 0]], "relaxed_in": "r²SCAN", "starting_structure": "a calculated one from the Materials Project"}, "values": {"mean_charges_e": {"Nb": 0.29, "Be": -0.06}, "charges_of_unlike_sites_e": {"Nb1": 0.11, "Nb2": 0.38}, "mean_basin_volumes_Å3": {"Nb": 17.2, "Be": 8.4}, "electrons_outside_the_atoms_per_formula_unit": 0.74}, "ground_state": {"method": "r²SCAN", "program": "our DFT code", "energy_above_hull_meV_per_atom": 0, "magnetic_order": "none"}, "notes_on_the_results": {"notes": ["The density has maxima away from the nuclei, whose 0.74 electrons per formula unit belong to no atom.", "The basins leave out 4% of the cell, where the density is under 0.001 electrons per bohr³ or belongs to no atom."]}, "run_times": {"this_property": ["Our DFT code, r²SCAN single point with Bader charges (10 atoms, 648 k-points): 32 s on 4 vCPUs (AMD EPYC)."]}}